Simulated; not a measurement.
{"formula": "K2Sm2IrO7", "space_group": "R-3c", "property": "dielectric response", "method": {"name": "r²SCAN finite displacements for the vibrations and the Born charges, by forces and Berry phases, and HSE06 perturbation theory for the electronic permittivity, at 0 K, in its magnetic order and averaged over that order's domains", "program": "our DFT code", "known_error": "In our tests of this method on magnetic insulators in which HSE06 gave a value, most of them with a U, the electronic permittivity was typically 5% from the measured one (12 crystals, whose mean errors reached 10%), and the static one typically 7% (15, many measured at room temperature, whose mean errors reached 21%), but no tested crystal had 4f in the core or had a moment on a 4d or 5d metal."}, "notes": ["Perturbation theory here doesn't take r²SCAN with spin, so the electronic permittivity is HSE06's, on the same structure.", "The indices and the reflectance, at normal incidence, hold well below the gap and above the vibrations, and the polarisability is by Clausius and Mossotti's relation. A single permittivity is a mean over directions, and the single index and the reflectance follow from the mean electronic permittivity. The principal indices are listed lowest first, and the birefringence is their spread.", "Tensors have x along a and y in the plane of a and b, and a Born tensor is that of the atom at its site's listed position, with a row for each direction of the field. An element's sites are numbered in the structure's order.", "The listed frequencies are harmonic, at Γ and transverse, with each degenerate set given once. Stability away from Γ wasn't calculated.", "The values leave out spin–orbit coupling.", "The remaining notes are on the crystal's structure and ground state.", "Sm is calculated as trivalent, with its 4f electrons held in the core, so their moment and levels are left out. Its PAW file is pslibrary's, regenerated with an added f projector that was set by agreement with VASP.", "Sm's empty 4f level may really lie below the conduction band, and narrow the gap.", "The ground state's values with spin–orbit coupling are our DFT code's without it, plus the changes that VASP finds in r²SCAN, since our DFT code can't add it with our PAW files that hold 4f electrons in the core.", "The magnetic orders were compared without spin–orbit coupling, which is strong on Ir, and can change which is lowest.", "r²SCAN can choose the wrong magnetic order, or give one to a crystal that really has none."], "caution": "Some of these results are doubtful; see the notes after them.", "structure": {"cell": {"a": 5.635, "c": 37.738}, "sites": [["K", "12c", 0, 0, 0.0869], ["Sm", "12c", 0, 0, 0.191], ["Ir", "6b", 0, 0, 0], ["O", "6a", 0, 0, 0.25], ["O", "36f", 0.0121, 0.4226, 0.1938]], "relaxed_in": "r²SCAN", "starting_structure": "a calculated one from the Materials Project"}, "values": {"static_permittivity": 14.1, "electronic_permittivity": 4.54, "ionic_permittivity": 9.52, "refractive_index": 2.13, "principal_refractive_indices": [2.033, 2.179, 2.179], "birefringence": 0.146, "reflectance_below_the_gap": 0.131, "electronic_polarisability_Å3_per_formula_unit": 22.4, "static_permittivity_tensor": [[15.7, 0, 0], [0, 15.7, 0], [0, 0, 10.8]], "electronic_permittivity_tensor": [[4.75, 0, 0], [0, 4.75, 0], [0, 0, 4.13]], "born_charges_e": [{"site": "K", "mean": 1.31, "tensor": [[1.1, -0.06, 0], [0.06, 1.1, 0], [0, 0, 1.74]]}, {"site": "Sm", "mean": 3.87, "tensor": [[4.04, 0.4, 0], [-0.4, 4.04, 0], [0, 0, 3.52]]}, {"site": "Ir", "mean": 5.96, "tensor": [[6.78, 0.63, 0], [-0.63, 6.78, 0], [0, 0, 4.32]]}, {"site": "O1", "mean": -2.65, "tensor": [[-1.53, 0, 0], [0, -1.53, 0], [0, 0, -4.88]]}, {"site": "O2", "mean": -2.28, "tensor": [[-2.19, -0.52, 0.34], [-0.58, -2.99, 0.56], [0.22, 0.65, -1.66]]}], "infrared_active_frequencies_cm-1": [54, 90, 95, 150, 163, 172, 194, 216, 283, 288, 331, 382, 384, 392, 542, 599, 601, 622], "permittivity_that_each_adds": [0.02, 1.55, 0.26, 0.0, 0.66, 0.43, 1.57, 0.45, 0.01, 0.6, 0.86, 0.0, 1.81, 0.15, 0.42, 0.58, 0.07, 0.08], "other_optical_frequencies_cm-1": [86, 105, 110, 113, 139, 139, 151, 158, 185, 186, 190, 205, 213, 229, 290, 291, 367, 383, 403, 428, 434, 434, 572, 573, 615, 666, 707, 708], "highest_polar_longitudinal_frequency_cm-1": 692}, "ground_state": {"method": "r²SCAN", "program": "our DFT code", "energy_above_hull_meV_per_atom": 0, "magnetic_order_without_4f_moments": "antiferromagnetic"}, "notes_on_the_results": {"notes": ["Of the 9.52 that the ions add to the mean permittivity, 1.81 comes from the vibration at 384 cm⁻¹ (kinetic energy 84% O and 15% Ir), 1.57 from that at 194 cm⁻¹ (57% O and 30% Sm) and 1.55 from that at 90 cm⁻¹ (72% K and 21% O). The polar vibrations' mean frequency, weighted by what each adds and taken over inverse squares, is 167 cm⁻¹.", "The lowest optical vibration's kinetic energy is 48% Sm, 35% Ir and 15% O, and the highest one's 100% O.", "Where the gap without exact exchange is narrow or closed, as it is here, HSE06's electronic permittivity can be far off.", "The structure's symmetry forbids piezoelectricity.", "For comparison, the crystal was relaxed again and calculated wholly in PBEsol, with a U of 2.5 eV on Ir. Its volume there is 1.6% smaller. Its gap on the k-mesh is then 0.75 eV. That gives a mean electronic permittivity of 6.76 and a static one of 16.8, with the lowest vibration at 53 cm⁻¹. That relaxation, and any run in PBEsol with phonons or Berry phases, count in this record's times, but not in its values.", "The remaining notes are on the crystal's structure and ground state.", "Without a U, the gap in r²SCAN of a compound with moments on an open d shell can be several times too narrow."]}, "run_times": {"this_property": ["Our DFT code, r²SCAN finite-difference Γ-point phonons with their ground state (48 atoms, 36 k-points, spin-polarised): 2.5 h on 16 vCPUs (AMD EPYC).", "Our DFT code, r²SCAN single point with Berry-phase polarisation, 37 runs (48 atoms, 84 k-points, spin-polarised): 50 s to 4.4 min each on 16 vCPUs, summing to 1.9 h.", "Our DFT code, HSE06 single point (48 atoms, 12 k-points, spin-polarised): 19 min on 16 vCPUs (AMD EPYC).", "Our DFT code, HSE06 DFPT permittivity and Born charges with their ground state (48 atoms, 12 k-points, spin-polarised): 2.1 h on 32 vCPUs (Intel Xeon).", "Our DFT code, PBEsol+U single point, 3 runs (48 atoms, spin-polarised): from 27 s (18 k-points) to 79 s (96 k-points) on 16 vCPUs (AMD EPYC), summing to 2.6 min.", "Our DFT code, PBEsol+U relaxation (48 atoms, 30 k-points, spin-polarised, 6 steps): 2.4 min on 16 vCPUs (AMD EPYC).", "Our DFT code, PBEsol+U single point with band energies, 2 runs (48 atoms, 60 k-points, spin-polarised): 79 s (bands at 31 k-points) and 2.5 min (bands at 89 k-points) on 16 vCPUs (AMD EPYC).", "Our DFT code, PBEsol+U DFPT Γ-point phonons, permittivity and Born charges with their ground state (48 atoms, 60 k-points, 160-point k-mesh for the field's response in a reduced basis, spin-polarised): 5.8 h on 32 vCPUs (Intel Xeon).", "Together these used 329 vCPU-hours."]}}